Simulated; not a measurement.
{"material": "amorphous SiO₂/largely crystalline HfO₂ with an oxide layer of 50% Ac and 50% P", "family": "dipole layers between amorphous silica and largely crystalline hafnia", "design": {"dopant": "P", "codopant": "Ac", "share": 50}, "added_cations_1e14_per_cm2": {"Ac": 3.63, "P": 3.63}, "method": "Learned potentials made this structure. NEP89 quenched the two films, and PET-MAD relaxed them, and then, with every mass set to 25 u, melted the middle of the stack at 5000 K, held it at 3200 K for 4.5 ps, cooled it to 1400 K in 9 ps and then to 100 K, and relaxed it. r²SCAN at 500 eV (PAW, Γ point, dipole correction) then relaxed it for up to 12 steps, towards 0.12 eV/Å. Atoms tagged 0 stayed where the potentials put them, and those tagged 2 moved as one body. The undoped stacks' and crystalline oxides' values were calculated beforehand in the DFT code, with the same PAW files. A threshold shift is the vacuum step of a blank, which is the same stack with a layer of HfO₂, less this stack's. In trials with P alone, no chain of bonds joined the silica to the hafnia in 3 of 16 cells. The shift of such a cell is that of two separate faces with the oxide between them, and not of a bonded gate stack.", "check_against_measurements": "This method missed its check: for six elements, differences between mean shifts were 0.32 V off, where 0.25 was allowed and predicting no change gives 0.44. That supports a large change's direction, and not its size. The other quantities are unchecked. No measured shift was compared for Ac. No measured shift was compared for P.", "limits": "There is no silicon channel, gate metal or fixed charge, and the layer was put at the interface by hand. The potentials have no explicit long-range electrostatics. PET-MAD's energies favour large dipoles more than r²SCAN's do, so it probably exaggerates differences between layers. The slab's free faces can set its gap. The melt's height is fixed by an assumed volume for each oxide, which the added thickness mostly repeats.", "note": "This is one small glass. Its step scatters from glass to glass by 0.6 to 1.2 V, depending on the layer, so only the mean of many is a prediction. A state's shares are as the DFT code divides it among the atoms, and another division would give other shares.", "zero_of_the_shifts": "The blank only adds HfO₂ to HfO₂, which should shift nothing, yet its vacuum step lies 0.26 ± 0.05 V from that of the stack with no layer, for an unknown cause. So the zero of these shifts is unsure by about that much, and those from the blank were mostly more negative than the measured ones.", "threshold_shift_of_all_cells_V": {"mean": -0.328, "standard_error": 0.091, "cells": 127, "mean_from_the_stack_with_no_layer": -0.067}, "r2SCAN": {"vacuum_step_hafnia_less_silica_eV": -1.327, "slab_gap_eV": 4.326, "highest_filled_state_shares": {"O": 0.95, "Si": 0.0, "Hf": 0.03, "P": 0.0, "Ac": 0.02}, "lowest_empty_state_shares": {"O": 0.41, "Si": 0.0, "Hf": 0.59, "P": 0.0, "Ac": 0.0}, "threshold_shift_V": 0.579, "largest_force_left_eV_per_angstrom": 1.566, "dopants": {"Ac": {"effective_coordination_number": 5.18, "oxygen_bond_angstrom": 2.495, "share_of_its_oxygens_on_Si": 0.11, "share_of_its_oxygens_on_Hf": 0.72}, "P": {"effective_coordination_number": 3.82, "oxygen_bond_angstrom": 1.534, "share_of_its_oxygens_on_Si": 0.0, "share_of_its_oxygens_on_Hf": 0.57}}, "Si_O_Si_bridges": 47, "oxygens_on_one_Si": 2, "O_O_bonds": 0}, "structure_from_the_learned_potentials": {"cell_angstrom": [10.5, 10.5, 30.0], "elements": "O Si Si O Si Si O O O O O O O O Si Si O Si O O Si O Si O O O O O O O O O Si Si Si Si O Si O O O O O O O O O Si Si Si O O Si O Si Si Si O O Si O Si O O O O O O O O Si O O O O Hf O Hf Hf O O Hf O O Hf O O O O O O O O O Hf O O O O Hf Hf O Hf Hf Hf O O Hf O Hf O O Hf Hf Hf O Hf O Hf Hf O Hf O O O O O O O O O O O O Hf O O Hf O O Hf Hf O O O O P O O O O O O O Ac Ac P Ac P O O O O Ac O O P O", "tags": "001111010100100111101010100001111000001110011111100001000101111000001001212112212111211222221112121212211222212222211212111111122121111222211212111111111111111111111111", "positions_angstrom": [[3.792, 8.636, 7.652], [7.759, 6.128, 5.918], [9.683, 1.146, 9.397], [5.361, 9.624, 12.262], [10.485, 8.734, 8.914], [1.99, 9.54, 11.075], [2.529, 9.743, 5.722], [4.308, 5.209, 9.89], [0.84, 8.974, 7.526], [9.632, 7.352, 8.999], [9.82, 1.981, 8.054], [0.315, 0.647, 6.034], [1.024, 8.663, 10.14], [5.934, 2.507, 5.628], [5.158, 8.145, 8.393], [5.705, 0.693, 11.876], [8.179, 3.564, 11.854], [3.164, 1.187, 9.082], [4.435, 1.726, 12.131], [5.305, 6.587, 8.01], [0.573, 1.326, 12.04], [7.894, 6.068, 7.53], [4.648, 5.24, 11.489], [7.062, 10.428, 5.582], [6.432, 3.171, 9.653], [6.581, 5.103, 5.47], [7.075, 1.338, 7.78], [5.059, 8.904, 5.345], [7.426, 7.683, 5.51], [5.069, 8.391, 9.971], [3.016, 8.56, 11.81], [6.091, 0.664, 10.308], [7.932, 3.449, 10.262], [0.003, 4.905, 6.057], [1.467, 10.311, 6.807], [2.9, 5.617, 5.852], [6.392, 8.9, 7.65], [5.436, 4.038, 5.936], [3.41, 4.261, 12.068], [4.755, 6.811, 12.012], [8.454, 1.898, 10.087], [0.161, 3.307, 5.904], [8.515, 2.015, 5.731], [5.865, 4.579, 12.266], [1.11, 10.302, 12.213], [0.4, 1.44, 10.42], [3.01, 2.531, 10.018], [8.208, 2.357, 12.942], [6.086, 1.67, 9.027], [7.073, 1.446, 6.162], [10.377, 5.223, 7.656], [4.625, 1.343, 8.36], [3.629, 8.592, 6.016], [8.676, 4.753, 9.617], [6.535, 8.962, 6.011], [9.963, 1.967, 6.434], [4.356, 5.309, 8.275], [1.804, 2.31, 12.422], [9.2, 5.596, 5.336], [3.179, 2.694, 11.643], [2.962, 10.492, 10.169], [4.591, 8.361, 11.523], [9.527, 10.049, 9.136], [1.372, 5.433, 5.384], [4.016, 4.548, 5.264], [2.956, 5.472, 7.477], [5.168, 4.098, 7.551], [2.117, 0.875, 7.881], [9.702, 1.654, 12.847], [3.246, 7.139, 5.444], [9.157, 5.873, 8.509], [6.988, 1.246, 12.744], [4.308, 7.354, 24.736], [1.794, 0.906, 15.518], [0.81, 10.168, 24.691], [7.745, 2.599, 19.324], [4.338, 9.088, 20.983], [0.81, 3.549, 23.201], [4.31, 8.8, 23.214], [0.443, 8.321, 17.206], [6.062, 4.964, 22.719], [2.55, 5.052, 20.599], [0.973, 6.319, 20.681], [5.998, 1.388, 18.936], [4.309, 3.548, 23.203], [2.091, 6.23, 18.253], [7.888, 6.408, 20.955], [6.062, 10.213, 22.729], [0.809, 4.914, 24.676], [7.807, 10.168, 24.69], [7.812, 4.915, 24.676], [2.56, 4.962, 22.72], [7.851, 3.88, 20.996], [9.552, 3.936, 18.953], [2.547, 10.215, 20.665], [7.807, 2.11, 24.732], [6.413, 9.303, 18.964], [7.807, 7.355, 24.734], [4.321, 3.767, 21.112], [6.058, 6.21, 24.306], [6.06, 10.448, 20.568], [4.307, 2.108, 24.734], [0.81, 8.802, 23.216], [2.288, 9.724, 16.705], [0.653, 2.581, 19.228], [2.56, 2.434, 22.918], [9.56, 7.687, 22.924], [7.809, 8.801, 23.215], [9.558, 10.214, 22.734], [6.108, 5.343, 20.604], [6.058, 7.687, 22.923], [2.559, 10.215, 22.731], [9.559, 6.209, 24.306], [9.558, 0.967, 24.315], [2.559, 6.21, 24.306], [0.842, 9.005, 21.081], [9.557, 5.221, 20.591], [0.809, 2.11, 24.73], [9.508, 0.056, 20.64], [6.059, 0.963, 24.313], [4.157, 6.196, 20.39], [7.912, 7.828, 19.41], [2.324, 9.124, 18.881], [0.996, 1.055, 20.556], [0.728, 3.768, 20.978], [9.572, 6.588, 19.049], [7.709, 1.134, 20.843], [9.558, 2.435, 22.92], [4.313, 10.166, 24.688], [7.623, 2.681, 17.293], [4.31, 4.914, 24.676], [5.25, 2.284, 15.475], [9.823, 1.416, 15.947], [4.063, 1.066, 20.494], [0.653, 7.844, 19.328], [9.56, 4.962, 22.718], [6.057, 2.435, 22.92], [7.808, 3.549, 23.201], [2.56, 7.688, 22.924], [2.603, 3.486, 19.138], [4.449, 2.704, 19.435], [2.559, 0.965, 24.314], [7.784, 9.117, 21.094], [0.809, 7.354, 24.735], [9.44, 7.39, 15.271], [3.075, 7.644, 16.488], [0.735, 1.504, 16.459], [1.042, 6.27, 15.918], [7.395, 6.01, 15.606], [9.575, 9.149, 19.253], [7.925, 3.097, 14.353], [4.154, 10.067, 16.94], [6.366, 6.563, 19.005], [3.361, 5.152, 16.266], [4.532, 7.903, 18.593], [9.13, 3.947, 16.258], [2.472, 6.241, 16.747], [5.527, 4.274, 14.57], [7.817, 7.476, 15.835], [0.887, 2.969, 17.005], [7.108, 8.555, 15.094], [1.159, 8.691, 14.962], [8.001, 7.821, 17.288], [6.377, 0.648, 16.384], [6.01, 3.933, 19.167], [1.125, 0.704, 17.774], [0.35, 7.746, 15.791], [9.447, 1.448, 19.128]]}, "structure_after_r2SCAN": {"cell_angstrom": [10.5, 10.5, 30.0], "elements": "O Si Si O Si Si O O O O O O O O Si Si O Si O O Si O Si O O O O O O O O O Si Si Si Si O Si O O O O O O O O O Si Si Si O O Si O Si Si Si O O Si O Si O O O O O O O O Si O O O O Hf O Hf Hf O O Hf O O Hf O O O O O O O O O Hf O O O O Hf Hf O Hf Hf Hf O O Hf O Hf O O Hf Hf Hf O Hf O Hf Hf O Hf O O O O O O O O O O O O Hf O O Hf O O Hf Hf O O O O P O O O O O O O Ac Ac P Ac P O O O O Ac O O P O", "tags": "001111010100100111101010100001111000001110011111100001000101111000001001212112212111211222221112121212211222212222211212111111122121111222211212111111111111111111111111", "positions_angstrom": [[3.792, 8.636, 7.652], [7.759, 6.128, 5.918], [9.684, 1.114, 9.376], [5.321, 9.586, 12.251], [10.467, 8.734, 8.9], [2.044, 9.483, 11.023], [2.529, 9.743, 5.722], [4.359, 5.19, 9.89], [0.84, 8.974, 7.526], [9.628, 7.347, 8.994], [9.82, 1.981, 8.054], [0.315, 0.647, 6.034], [1.002, 8.671, 10.121], [5.934, 2.507, 5.628], [5.158, 8.145, 8.393], [5.645, 0.651, 11.859], [8.195, 3.499, 11.875], [3.168, 1.162, 9.077], [4.384, 1.675, 12.115], [5.305, 6.587, 8.01], [0.615, 1.234, 11.972], [7.894, 6.068, 7.53], [4.67, 5.19, 11.508], [7.062, 10.428, 5.582], [6.45, 3.155, 9.652], [6.581, 5.103, 5.47], [7.075, 1.338, 7.78], [5.059, 8.904, 5.345], [7.426, 7.683, 5.51], [5.115, 8.379, 9.964], [3.024, 8.429, 11.702], [6.097, 0.66, 10.309], [7.943, 3.436, 10.266], [0.003, 4.905, 6.057], [1.467, 10.311, 6.807], [2.9, 5.617, 5.852], [6.392, 8.9, 7.65], [5.436, 4.038, 5.936], [3.397, 4.244, 12.01], [4.82, 6.766, 11.997], [8.477, 1.879, 10.096], [0.161, 3.307, 5.904], [8.515, 2.015, 5.731], [5.88, 4.523, 12.278], [1.239, 10.268, 12.182], [0.45, 1.328, 10.346], [2.998, 2.499, 10.005], [8.26, 2.195, 12.837], [6.084, 1.663, 9.025], [7.073, 1.446, 6.162], [10.377, 5.223, 7.656], [4.625, 1.343, 8.36], [3.629, 8.592, 6.016], [8.677, 4.755, 9.632], [6.535, 8.962, 6.011], [9.963, 1.967, 6.434], [4.356, 5.309, 8.275], [1.737, 2.334, 12.352], [9.2, 5.596, 5.336], [3.159, 2.685, 11.63], [3.024, 10.427, 10.121], [4.611, 8.294, 11.502], [9.478, 10.029, 9.087], [1.372, 5.433, 5.384], [4.016, 4.548, 5.264], [2.956, 5.472, 7.477], [5.168, 4.098, 7.551], [2.117, 0.875, 7.881], [9.648, 1.375, 12.632], [3.246, 7.139, 5.444], [9.157, 5.873, 8.509], [6.908, 1.22, 12.782], [5.425, 7.146, 24.203], [3.138, 1.053, 15.018], [1.928, 9.96, 24.158], [8.892, 2.389, 18.894], [5.445, 8.926, 20.465], [1.927, 3.34, 22.668], [5.428, 8.592, 22.681], [1.382, 8.359, 16.653], [7.179, 4.755, 22.186], [3.68, 4.804, 20.104], [2.102, 6.1, 20.05], [7.2, 1.222, 18.477], [5.426, 3.34, 22.67], [2.974, 6.312, 17.531], [8.953, 6.201, 20.402], [7.179, 10.005, 22.196], [1.926, 4.706, 24.143], [8.925, 9.96, 24.158], [8.929, 4.707, 24.143], [3.677, 4.754, 22.187], [8.992, 3.68, 20.521], [10.662, 3.793, 18.422], [3.667, 10.077, 20.111], [8.924, 1.902, 24.199], [7.465, 9.136, 18.444], [8.924, 7.147, 24.202], [5.482, 3.553, 20.511], [7.176, 6.002, 23.773], [7.145, 10.278, 20.04], [5.425, 1.9, 24.201], [1.927, 8.594, 22.683], [3.323, 9.746, 16.177], [1.772, 2.444, 18.682], [3.678, 2.225, 22.386], [10.677, 7.479, 22.392], [8.927, 8.593, 22.682], [10.676, 10.006, 22.202], [7.172, 5.146, 20.053], [7.176, 7.479, 22.39], [3.676, 10.006, 22.199], [10.676, 6.001, 23.773], [10.675, 0.758, 23.782], [3.676, 6.002, 23.773], [1.958, 8.798, 20.545], [10.665, 5.057, 20.056], [1.927, 1.902, 24.198], [10.642, -0.135, 20.132], [7.176, 0.755, 23.78], [5.221, 6.011, 19.791], [8.967, 7.662, 18.89], [3.341, 9.078, 18.29], [2.145, 0.878, 19.99], [1.825, 3.566, 20.474], [10.629, 6.443, 18.524], [8.832, 0.915, 20.382], [10.676, 2.227, 22.388], [5.431, 9.958, 24.155], [8.933, 2.339, 16.852], [5.428, 4.706, 24.144], [5.897, 2.689, 16.474], [11.174, 1.648, 15.043], [5.123, 0.892, 19.725], [1.718, 7.691, 18.753], [10.677, 4.754, 22.186], [7.175, 2.226, 22.387], [8.925, 3.341, 22.669], [3.677, 7.48, 22.391], [3.687, 3.375, 18.609], [5.604, 2.566, 18.635], [3.676, 0.757, 23.781], [8.862, 8.905, 20.58], [1.927, 7.146, 24.202], [10.348, 7.595, 14.642], [4.059, 7.712, 15.817], [1.969, 1.655, 15.795], [1.955, 6.449, 15.184], [8.401, 5.978, 15.088], [10.64, 8.986, 18.745], [8.22, 2.779, 14.339], [5.184, 10.028, 16.488], [7.417, 6.409, 18.435], [4.141, 5.226, 15.558], [5.558, 7.786, 18.04], [10.142, 3.837, 15.796], [3.331, 6.378, 16.042], [6.236, 4.308, 14.677], [8.799, 7.449, 15.335], [2.008, 3.045, 16.486], [7.98, 8.504, 14.702], [2.063, 8.931, 14.446], [9.096, 7.735, 16.773], [7.275, 0.727, 16.022], [7.228, 3.782, 18.61], [2.102, 0.745, 17.086], [1.254, 7.927, 15.208], [10.596, 1.296, 18.72]]}, "run_times": ["melt and quench of 2 cells with the learned potential PET-MAD, 64 runs (168 atoms): 2,144 to 7,727 s each on 4 vCPUs (AMD EPYC, Intel Xeon).", "r²SCAN relaxation, 127 runs (168 atoms): 392 to 2,006 s each on 16 vCPUs (AMD EPYC, Intel Xeon).", "HSE06 single point, 4 runs (168 atoms): 931 to 1,715 s each on 16 vCPUs (AMD EPYC, Intel Xeon)."]}